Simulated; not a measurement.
{"formula": "K3VCl6", "space_group": "P2_1/c", "property": "effective masses", "method": {"name": "r²SCAN+U+rVV10 without spin–orbit coupling or phonons, as the bare bands' conductivity masses, averaged over each edge's carriers at 300 K", "program": "The DFT code and BoltzTraP2 26.3.1"}, "notes": ["A carrier's mass is the harmonic mean over directions.", "The distance to the next band is the least at one k-point, among the states within 0.1 eV of the edge.", "A density-of-states mass is that of one band with both spins which would hold as many carriers.", "The moments are held in their order, which a real crystal may have lost at 300 K. Another order, even of nearly the same energy, can halve or double a heavy mass.", "Values are capped at 50 mₑ. A heavier mass is only rough, and the interpolation's noise can make it far too light.", "These masses can depend strongly on the U, and with the same U two codes differed by a quarter in one of our tests. Real carriers in such a crystal may hop as small polarons, which are left out.", "Coordinates of k are in the reciprocal axes of the conventional cell.", "The remaining notes are on the crystal's structure and ground state.", "In our tests on five chlorides and bromides, the gap in r²SCAN with a U was up to 1.5 eV too narrow.", "r²SCAN+U+rVV10 can choose the wrong magnetic order, or give one to a crystal that really has none."], "caution": "Some of these results are doubtful; see the notes after them.", "values": {"electron_mass_mₑ": 33, "electron_masses_by_direction_mₑ": {"at 19° from the normal to the bc plane": 20, "along b": 35, "at 19° from c": "over 50"}, "electron_density_of_states_mass_mₑ": 10, "effective_density_of_conduction_states_at_300_K_per_cm3": 7.9e+20, "conduction_bottom_at": "Γ", "distance_to_the_next_conduction_band_of_its_spin_eV": 0.0, "distance_to_the_conduction_bottom_of_the_other_spin_eV": 1.2, "hole_mass_mₑ": 14, "hole_masses_by_direction_mₑ": {"at 13° from [10−1]": 9.8, "along b": 14, "at 23° from the normal to the ab plane": 23}, "hole_density_of_states_mass_mₑ": 8.7, "effective_density_of_valence_states_at_300_K_per_cm3": 6.4e+20, "valence_top_at": "zone-boundary point k = (0.5, 0.5, −0.5)", "distance_to_the_next_valence_band_of_its_spin_eV": 0.0, "distance_to_the_valence_top_of_the_other_spin_eV": 0.96}, "structure": {"cell": {"a": 7.067, "b": 7.579, "c": 12.497, "beta": 125.11}, "sites": [["K", "2a", 0, 0, 0], ["K", "4e", 0.2811, 0.0793, 0.7514], ["V", "2d", 0.5, 0, 0.5], ["Cl", "4e", 0.1691, 0.0361, 0.2799], ["Cl", "4e", 0.2708, 0.6661, 0.0502], ["Cl", "4e", 0.4013, 0.2303, 0.0592]], "relaxed_in": "r²SCAN+U+rVV10 (U = 1 eV on V)", "starting_structure": "a calculated one from the Alexandria database"}, "ground_state": {"method": "r²SCAN+U+rVV10", "program": "dft", "energy_above_hull_meV_per_atom": 23, "magnetic_order": "ferromagnetic", "kind_of_order_is_decided_in_this_method": false}, "notes_on_the_results": {"notes": ["Electrons, whose edge lies at Γ: 20.2 mₑ at 19° from the normal to the bc plane, 35.0 along b and 85 at 19° from c, with a harmonic mean of 33.4. Their density-of-states mass, that of one band with both spins which would hold as many carriers as all their valleys do, is 9.99 mₑ. At the edge's own wavevector, the next band of its spin lies 0.10 eV higher. Among the states within 0.1 eV of the edge, that vertical distance falls to zero. The other spin's edge lies about 1.20 eV higher.", "Two bands of one spin meet at the valence top, to within 5 meV.", "The gap of these bands, 1.62 eV, is well under HSE06's, 3.09, but HSE06 can overstate the gaps of such compounds, so either may be the nearer.", "The remaining notes are on the crystal's structure and ground state.", "The crystal lies 23 meV per atom above another structure of this formula, one built by analogy with a form of K₃RhCl₆, in space group P2_1/c too but with its atoms arranged differently.", "The magnetic order is undecided, since the lowest states are too close to rank with confidence. The spins lie 7.1 Å or more apart and hardly couple, so they would be paramagnetic at all but the lowest temperatures.", "The gap depends on the order: in r²SCAN+U+rVV10 and on the same k-points, another state, with opposed spins and no net moment, has a gap that is 0.06 eV wider."], "on_the_method": {"known_error": "We have no test on magnets or on bands as narrow as its electrons' and holes', whose masses depend strongly on the functional and the U, and whose real carriers often hop as small polarons."}}, "run_times": {"this_property": ["r²SCAN+U+rVV10 single point with band energies, 5 runs (20 atoms, 72 k-points, spin-polarised): from 33 s (bands at 28 k-points) to 2.0 min (bands at 320 k-points) on 16 vCPUs (Intel Xeon), summing to 6.3 min.", "BoltzTraP2, band interpolation and Boltzmann transport (20 atoms, 6 bands, 223 irreducible k-points): 4 s on 4 vCPUs (AMD EPYC).", "Together these used 1.7 vCPU-hours."]}}